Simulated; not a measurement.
{"formula": "Ag2ZnSiSe4", "space_group": "I-4", "property": "point defect", "of": {"defect": "Zn on Ag's site", "site": ["Ag", "2a", 0, 0, 0]}, "method": {"name": "r²SCAN supercell at one k-point, searched from several starting structures in PBEsol, corrected for its size, and set against HSE06's band edges", "program": "VASP 6.6.1, with our DFT code for the band edges and the permittivity, and pydefect 0.10.1 for the correction", "known_error": "This sort of defect wasn't checked systematically, but donors' levels deeper than 0.1 eV were 0.4 eV from measured ones on average, and anion vacancies' 0.6 eV; formation energies were 0.5 eV off for Schottky and Frenkel pairs, nearly all in halides, and a like calculation of neutral oxygen vacancies was 0.8 eV off."}, "notes": ["The remaining notes are on the crystal's structure and ground state.", "r²SCAN puts Cu's and Ag's filled d levels too high, so such a compound's gap is typically 0.6 to 1.1 eV too narrow, and can close."], "caution": "Some of these results are doubtful; see the notes after them.", "structure": {"cell": {"a": 5.981, "c": 10.79}, "sites": [["Ag", "2a", 0, 0, 0], ["Ag", "2c", 0, 0.5, 0.25], ["Zn", "2b", 0, 0, 0.5], ["Si", "2d", 0, 0.5, 0.75], ["Se", "8g", 0.2096, 0.2645, 0.6295]], "relaxed_in": "r²SCAN", "starting_structure": "a calculated one, made by putting other elements into a structure from the Materials Project or the Crystallography Open Database and relaxing it with the learned potential PET-OMat"}, "values": {"host_band_gap_eV": 1.97, "stable_charges": [1, 0], "transition_levels": [{"charges": "+1/0", "above_valence_band_eV": 1.95, "below_conduction_band_eV": 0.02, "kind": "shallow donor"}], "formation_energy_with_fermi_level_at_valence_band_top_eV": {"+1": -0.49, "0": 1.46, "-1": 4.1}, "formation_energy_with_fermi_level_in_mid_gap_eV": 0.49, "growth_for_these_energies": {"favours_the_defect": "most", "chemical_potentials_from_elements_at_0_K_eV": {"Zn": -1.16, "Ag": 0.0}, "in_equilibrium_with": ["the phases into which the crystal would decompose, in its place", "elemental Ag", "solid ZnSe from the Materials Project", "solid SiSe₂ (structure by analogy)"]}, "opposite_growth": {"chemical_potentials_from_elements_at_0_K_eV": {"Zn": -1.7, "Ag": -0.27}, "in_equilibrium_with": ["the phases into which the crystal would decompose, in its place", "elemental Se", "solid Ag₈SiSe₆ from Alexandria", "solid SiSe₂ (structure by analogy)"], "adds_to_formation_energy_eV": 0.27}}, "ground_state": {"method": "r²SCAN", "program": "our DFT code", "energy_above_hull_meV_per_atom": 6, "magnetic_order": "none"}, "notes_on_the_results": {"notes": ["Charges from +1 to −1 were calculated, in a supercell of 48 atoms whose images lie 10.9 Å apart. There, at one mean-value k-point, away from Γ, VASP relaxed ten defect structures with PBEsol, and then, with r²SCAN, the best at each charge that the defect held. A relaxation stops, often at its first step in the second functional, once it is predicted to gain under 4 meV more in the first or 8 meV in the second, and that gain is counted. One that runs out of steps may have up to 50 meV left. The size correction (after Kumagai and Oba) uses a static permittivity of 9.5 to 10.0 by axis. Of two sites it is on the one that is lowest at a charge of +1, by 0.21 eV in PBEsol. Its other charges were started only there, and on another site its levels may differ.", "Aligned by the mean electrostatic potential, HSE06's valence-band top lies 0.38 eV below r²SCAN's, and its conduction-band bottom 0.21 eV above r²SCAN's, whose gap is 1.38 eV with the supercell's settings. Unless it is said below, a deep level stays put while those edges move, so its depth changes by that edge's shift.", "The level (+1/0) is shallow: no deeper state of its electron was found by a search that began in PBEsol, and a hydrogen-like model with a calculated band mass of 0.15 free-electron masses binds it by roughly 0.022 eV. No negative state was found to be stable in the gap (though the crossing (+1/−1) lies only 0.32 eV inside the conduction band).", "At a charge of +1, it has 4 Se at 2.50 Å, where Ag had 4 Se at 2.64 Å.", "At a charge of −1 it or the atoms near it can rearrange, but the best such structure that was found misses being stable by 0.67 eV where it comes nearest: it has 1 Zn at 2.42 Å, 3 Se at 2.51 to 2.62 Å and 1 Ag at 2.61 Å, where Ag had 4 Se at 2.64 Å (of which 1 Se is now 3.75 Å away), and lies 1.3 Å off the site, and one Zn atom has moved 1.0 Å towards the defect's site.", "These energies put the crystal 6 meV per atom above its competing phases of other formulas, which is within the functional's error, so it is taken as level with them, which narrows the chemical potentials' range or fixes them.", "At a charge of −1 the extra electrons spread widely from each of the search's usual starting structures that settled in PBEsol, whose conduction band lies too low. So four distorted starting structures were relaxed again at a k-point where that band lies 0.50 eV higher. The lowest structure that kept those electrons localised was relaxed in r²SCAN at the usual k-point, and kept them there too.", "With the Fermi level less than 0.49 eV above the valence-band top its energy is below zero, so it would form until it had pushed the Fermi level back.", "Places off the site weren't searched at a charge of +1, and so small an ion may lie lower at one. Only the nearest neighbours are listed, so longer bonds may be left out."]}, "run_times": {"this_property": ["Our DFT code, r²SCAN single point (8 atoms, 4×4×4 k-mesh): 10 s on 4 vCPUs (AMD EPYC).", "Our DFT code, HSE06 single point with band energies (8 atoms, 75 k-points, bands at 2 k-points): 57 s on 16 vCPUs (AMD EPYC).", "Our DFT code, r²SCAN single point with band energies (8 atoms, 5×5×5 k-mesh, bands at 4 k-points): 11 s on 4 vCPUs (AMD EPYC).", "Our DFT code, r²SCAN DFPT Γ-point phonons, permittivity and Born charges with their ground state (8 atoms, 128 k-points, further k-points of its own for the field's response): 70 s on 16 vCPUs (AMD EPYC).", "pydefect, finite-size charge corrections, 10 runs: 2 s each on 4 vCPUs (AMD EPYC), summing to 20 s.", "Its runs, timed or not, include those on the perfect crystal, and any on an element, but not those behind its hull of competing phases."]}}